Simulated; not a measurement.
{"kind": "a ferroelectric domain wall in a random alloy", "material": "LiNb₀.₈₆₄Ta₀.₁₃₆O₃", "phase": "the lithium niobate structure (R3c, on hexagonal axes), whose non-polar parent is R-3c", "condition": "on its own relaxed lattice", "wall": "180° wall on (11-20), the Y wall", "method": "Plane-wave PAW DFT at 0 K, with no applied field and no zero-point energy, in the DFT code, whose builds are named with the runs below. The main method is r²SCAN+rVV10, on whose forces the structures were relaxed. The periodic cell has 220 sites and two walls, and is 28 Å long. It holds one random arrangement (number 1), with the guests spread evenly over the planes, and its lattice is the single domain's, relaxed in the host's shape. The wall's energy is the mean of four walls, from two cells in which the domains have changed places, so that the alloy's local preference for either domain cancels. One wall was then put at four places, 2.6 Å apart, which climbing elastic bands join. The learned potential PET-MAD proposed starts and steps. It relaxed 6 shaken copies of each single domain, 11 of each place of the wall and several starting paths for each band, and DFT tried the lowest. A copy of a single domain in which a row had reversed wasn't counted, though in a rich alloy one can be lower. The values in r²SCAN, PBEsol, LDA and HSE06 are single points on the main method's structures, stretched as each one's lattice of the pure host is, which tend to agree better than separate relaxations would. A step has separate humps for Li's and Nb's crossings, and the LDA's higher one can differ from the main method's, so no barrier is given in the LDA. In a rich alloy the pure host's stretch leaves the other methods under stress. The DFT code's energies are on a shifted 2×2×1 k-mesh, at a cutoff of 540 eV (510 in HSE06). Its search for lower electronic states was on for each of those points, which were closed shells, without spin.", "numerical_checks": "One arrangement in a small cell is only a sample. Along one series of AlScN the wall's energy strayed from a smooth trend by up to about 20%. Barriers hold only for the cell that is named, since in AlN eight lone defects' effects on one changed by 100% of their mean size, on average, in a cell of twice the area.", "series": ["The 180° wall on (11-20), the Y wall, in LiNbO₃ alloyed with Ta, in arrangement 1, changing the share of its Nb that is replaced", "The 180° wall on (11-20), the Y wall, in LiNbO₃ with about 12% of its Nb replaced, in arrangement 1, changing the guests"], "lab_check": "No measured barrier or binding energy was found, nor any directly measured wall energy, so those are unchecked. The main method met all three marks on walls' structure, which were set beforehand. Across LiNbO₃'s Y wall Nb's shift changes by 55.5 pm, against an imaged 55 (1% more), and goes from −90% to +90% in 4.8 Å, against 2.6 to 5.2 (arXiv:1807.06525). The Y wall is 11% lower than the X wall, and is the one that real domains favour (as quoted in arXiv:1611.02059).", "wall_energy_mJ_per_m2": {"r²SCAN+rVV10": 156, "r²SCAN": 156, "PBEsol": 129, "LDA": 112, "HSE06": 156}, "mean_barrier_of_the_three_steps_in_both_directions_mJ_per_m2": {"r²SCAN+rVV10": 37, "r²SCAN": 37, "PBEsol": 30, "HSE06": 37}, "agreement": "The methods agree on the sign of the wall's energy, and span 28% of the largest value. The methods agree on the sign of the mean barrier to one step of the wall, and span 19% of the largest value.", "frame": "The wall lies in the xy plane, with the domain A above it and B below, and a step moves it upwards, so that B grows. From the non-polar parent, A's cations are shifted against its anions towards +x, and B's towards −x, and at a 90° wall both towards +z as well. A row is a line of atoms along x.", "steps": [{"band": 1, "cations_in_the_rows_that_reverse": {"Li": 4, "Nb": 3, "Ta": 1}, "barrier_upwards_and_downwards_eV": {"r²SCAN+rVV10": [0.161, 0.198], "r²SCAN": [0.157, 0.195], "PBEsol": [0.132, 0.161], "HSE06": [0.152, 0.194]}}, {"band": 2, "cations_in_the_rows_that_reverse": {"Li": 4, "Nb": 3, "Ta": 1}, "barrier_upwards_and_downwards_eV": {"r²SCAN+rVV10": [0.185, 0.165], "r²SCAN": [0.182, 0.163], "PBEsol": [0.149, 0.133], "HSE06": [0.182, 0.159]}}, {"band": 3, "cations_in_the_rows_that_reverse": {"Li": 4, "Nb": 4}, "barrier_upwards_and_downwards_eV": {"r²SCAN+rVV10": [0.221, 0.208], "r²SCAN": [0.221, 0.207], "PBEsol": [0.18, 0.17], "HSE06": [0.226, 0.212]}}], "in_r²SCAN+rVV10": {"lattice_Å": {"a": 5.116, "c": 13.827}, "shift_between_the_domains_as_a_share_of_the_pure_host's": 0.975, "wall's_area_in_the_cell_Å2": 81.7, "pure_host's_wall_energy_mJ_per_m2": 174, "bonds_and_charges": {"about": "An ion's neighbours are the counter-ions within 1.27 times the mean of its three shortest bonds.", "in_a_single_domain": {"O": {"least_and_most_Bader_charge": [-1.31, -1.25]}, "Li": {"ions_by_number_of_neighbours": {"6": 44}, "shortest_mean_longest_bond_Å": [2.017, 2.133, 2.263], "least_and_most_Bader_charge": [0.9, 0.9]}, "Nb": {"ions_by_number_of_neighbours": {"6": 38}, "shortest_mean_longest_bond_Å": [1.873, 2.002, 2.134], "least_and_most_Bader_charge": [2.87, 2.88]}, "Ta": {"ions_by_number_of_neighbours": {"6": 6}, "shortest_mean_longest_bond_Å": [1.892, 1.996, 2.101], "least_and_most_Bader_charge": [3.02, 3.02]}}, "within_2.9_Å_of_the_walls": {"O": {"least_and_most_Bader_charge": [-1.34, -1.23]}, "Li": {"ions_by_number_of_neighbours": {"6": 16}, "shortest_mean_longest_bond_Å": [1.979, 2.147, 2.44], "least_and_most_Bader_charge": [0.9, 0.9]}, "Nb": {"ions_by_number_of_neighbours": {"6": 13}, "shortest_mean_longest_bond_Å": [1.875, 1.991, 2.116], "least_and_most_Bader_charge": [2.9, 2.9]}, "Ta": {"ions_by_number_of_neighbours": {"6": 3}, "shortest_mean_longest_bond_Å": [1.898, 1.986, 2.082], "least_and_most_Bader_charge": [3.04, 3.04]}}}}, "gap_on_the_k-mesh,_which_misses_Γ,_in_a_single_domain_and_with_the_walls_eV": {"r²SCAN+rVV10": [4.05, 3.66], "HSE06": [5.06, 4.65]}, "structure_in_r²SCAN+rVV10": {"about": "The atoms within 2.9 Å of the plane where the domains were joined, in Å.", "cell": [[9.218, 2.954, 0.0], [-9.218, 5.908, 0.0], [4.603, 1.48, 28.106]], "atoms": ["O -1.221 5.672 -2.825", "O 3.384 2.722 -2.822", "O -3.528 7.170 -2.262", "O 1.043 7.505 -2.213", "O 1.076 4.215 -2.270", "O 5.649 4.552 -2.212", "O -3.553 4.312 -1.949", "O 1.057 1.355 -1.953", "Li -6.575 5.854 -1.295", "Li 0.384 5.850 -1.331", "Nb -0.306 -0.070 -1.258", "Nb -2.598 5.808 -1.302", "Li -1.966 2.908 -1.295", "Li 5.029 2.898 -1.320", "Nb -4.922 2.882 -1.247", "Ta 2.036 2.851 -1.307", "O -1.255 7.283 -0.634", "O 3.341 4.324 -0.630", "O -1.365 4.544 -0.292", "O -5.973 4.214 -0.333", "O 3.241 1.588 -0.300", "O -1.362 1.264 -0.340", "O -8.245 5.656 0.297", "O -3.644 5.986 0.337", "O -3.641 2.701 0.290", "O 0.971 3.030 0.329", "O 0.872 5.876 0.626", "O 5.468 2.918 0.632", "Li -0.813 7.303 1.312", "Li -3.042 4.340 1.288", "Nb 4.513 1.415 1.255", "Ta 2.181 7.347 1.302", "Li 3.818 4.347 1.328", "Li 1.568 1.391 1.298", "Nb -0.080 4.362 1.240", "Nb 6.811 4.394 1.300", "O -6.060 5.889 1.950", "O -1.452 2.933 1.948", "O 3.142 5.986 2.267", "O -1.435 5.649 2.209", "O 7.744 3.030 2.259", "O 3.165 2.691 2.213", "O 0.833 7.475 2.822", "O 5.438 4.521 2.825"]}, "run_times": ["r²SCAN+rVV10 relaxation of the unit cell, with starts or steps proposed by the learned potential PET-MAD, and its Berry phases (10 atoms): 77 s on 8 vCPUs (AMD EPYC).", "r²SCAN+rVV10 relaxations and elastic bands of a clean wall in the DFT code, with starts or steps proposed by the learned potential PET-MAD (110 atoms): 1,343 s on 8 vCPUs (AMD EPYC).", "r²SCAN+rVV10 single points, with a search for lower electronic states, 2 runs (110 to 220 atoms): 279 to 2,773 s each on 16 vCPUs (AMD EPYC, Intel Xeon).", "r²SCAN+rVV10 relaxations of the alloy's two single domains, in the DFT code, with starts or steps proposed by the learned potential PET-MAD (220 atoms): 749 s on 16 vCPUs (Intel Xeon).", "r²SCAN+rVV10 relaxations of the alloy with the wall at one place, in the DFT code, with starts or steps proposed by the learned potential PET-MAD, 5 runs (220 atoms): 282 to 591 s each on 16 vCPUs (AMD EPYC, Intel Xeon).", "r²SCAN+rVV10 elastic bands of one step of the wall, in the DFT code, with starts or steps proposed by the learned potential PET-MAD, 3 runs (220 atoms): 1,366 to 3,231 s each on 16 vCPUs (AMD EPYC, Intel Xeon).", "r²SCAN relaxation of the unit cell, with starts or steps proposed by the learned potential PET-MAD, and its Berry phases (10 atoms): 94 s on 8 vCPUs (AMD EPYC).", "r²SCAN single points, with a search for lower electronic states (220 atoms): 2,783 s on 16 vCPUs (AMD EPYC 9755).", "PBEsol relaxation of the unit cell, with starts or steps proposed by the learned potential PET-MAD, and its Berry phases (10 atoms): 50 s on 8 vCPUs (AMD EPYC).", "PBEsol single points, with a search for lower electronic states (220 atoms): 418 s on 16 vCPUs (Intel Xeon).", "LDA relaxation of the unit cell, with starts or steps proposed by the learned potential PET-MAD, and its Berry phases (10 atoms): 43 s on 8 vCPUs (AMD EPYC).", "LDA single points, with a search for lower electronic states (220 atoms): 443 s on 16 vCPUs (Intel Xeon).", "HSE06 relaxation of the unit cell, with starts or steps proposed by the learned potential PET-MAD (10 atoms): 138 s on 8 vCPUs (AMD EPYC).", "HSE06 single points, with a search for lower electronic states (220 atoms): 186 s on one H100."]}